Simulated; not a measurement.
{"step": "SiHBr3* → SiHBr2* + Br*", "face": "Mo₅Si₃(110)", "about": "Part of a network of reactions for the thermal atomic layer deposition of Mo5Si3 on itself. The slab was cut from the crystal at rev-vdW-DF2's lattice (a = 9.661, c = 4.905 Å), and is 6.8 Å thick, with its lowest 39% of atoms held and Si outermost. In rev-vdW-DF2 it had the lowest surface energy of 18 endings of 3 low-index faces that aren't polar, each in its smallest cell, at chemical potentials midway between those of the film's equilibria with its two neighbouring solids. In rev-vdW-DF2's tests of this slab with Cl, CO and an adatom, a finer k-mesh than the energies' moved an energy of adsorption by up to 0.01 eV (0.7%), a wider cell (where the site was the same) by 0.010 eV (0.5%), and more held layers by 0.11 eV (5.8%), where the percentages are of those energies' mean size.", "method": "Plane-wave PAW DFT in our DFT code. rev-vdW-DF2 made the structures and vibrations, from starts that learned potentials proposed, and r²SCAN+rVV10, optB88-vdW and RPBE are single points on those structures. optB88-vdW is close kin to rev-vdW-DF2, so their agreement shows little, and RPBE has no dispersion, so it binds large fragments too weakly. A star marks what is adsorbed. Each fragment is alone in its cell on a clean face, where a film that grows is crowded and rough. Energies are electronic, with no zero-point energy unless they say so. The slab is Mo30Si24, with its lowest 21 atoms held, in a cell of 1.01 nm² by 25 Å, with a dipole correction. Its k-mesh is 2×2 shifted for structures and 3×3 for energies, which are extrapolated from a Gaussian smearing of 0.2 eV. Each energy had a search for lower electronic states. rev-vdW-DF2's also tested for a magnet, and the other methods have spin only where it found one. Wavenumbers are with the slab held still, so by the reduced mass the stretch of a bond to one of its atoms is too low, by up to about half where that atom is much the lighter. Reactants and products are each at their lowest found, and apart, from runs that aren't among those timed here. For a metal complex that any cycle doses, a whole silane, H2, O2, O3 and N2O, that is only among the forms in which it lands from the gas. Free molecules and solids were relaxed in rev-vdW-DF2 too, in cells and meshes of their own, and each method has one cutoff for them and the slab. Atoms count as bonded within 1.22 times the sum of their covalent radii plus 0.1 Å, and hollows of different stacking aren't told apart.", "search": "The learned potential PET-MAD began 18 scans and 40 guesses with the bonds half made, and refined the lowest, which it also tried at 24 other places. Another learned potential climbed from 32 copies of the lowest tops. DFT tried 1 of the lowest paths, and a lower one may exist. Moves between sites and conformers are taken to be faster than the step. One calculator jumped between all these structures, which is the likely cause of any warning on its trajectory's energy.", "known_errors": ["Against 15 barriers of small molecules on Ru, Rh, Ir and NiAl, derived from measurements (three are those of functionals that match molecular beams, one of them RPBE), the mean absolute error was 0.41 eV (46% of the mean size) in rev-vdW-DF2, 0.50 (55%) in r²SCAN+rVV10, 0.35 (39%) in optB88-vdW and 0.16 (18%) in RPBE. On average rev-vdW-DF2 put the 7 from the gas 0.56 eV (77%) too low, the 5 splittings on the surface 0.29 eV (31%) too low and the 3 recombinations 0.28 eV (22%) too high. In rev-vdW-DF2, 29 differences between them of over 0.2 eV (0.87 on average) were 58% off, and 86% had the right sign. So rev-vdW-DF2 missed our pass mark (0.2 eV and 25%, with differences under 50% off and 85% right in sign). RPBE met it. Trends between faces are barely tested. No measured case had a halogen, a precursor or a large ligand, or was on Mo or a silicide.", "A random 162 steps were searched again on PET-MAD alone, about three times as hard and from another seed. In rev-vdW-DF2 its top was over 0.1 eV lower (about 14% of a typical barrier) in 24, and that much higher in 11. Only 10 of the lower ones were converged saddles that lead to the products, and those were at most 0.5 eV lower.", "As a test of the program alone, VASP made r²SCAN+rVV10 single points on the same structures for 1099 steps of smaller fragments without spin. Its barriers differed from our DFT code's by a mean 0.004 eV (0.6% of their mean size), and by at most 0.03."], "outcome": "The top is a saddle that was converged on DFT's forces, with a negative curvature along its mode. DFT relaxations from its two sides gave the structures before and after it. Those could stop at 0.05 eV/Å, so either may be a shelf and no true minimum.", "top_above_the_reactants_eV": {"rev-vdW-DF2": 0.33, "r²SCAN+rVV10": 0.42, "optB88-vdW": 0.36, "RPBE": 0.43, "range": "0.10 eV, 26% of their mean size (0.09 eV without RPBE)"}, "top_above_the_free_molecule_eV": {"rev-vdW-DF2": -0.2, "r²SCAN+rVV10": -0.11, "optB88-vdW": -0.27, "RPBE": 0.79, "range": "1.06 eV, 309% of their mean size (0.16 eV without RPBE)", "signs": "differ, but only by RPBE's"}, "reaction_energy_eV": {"rev-vdW-DF2": -2.23, "r²SCAN+rVV10": -2.3, "optB88-vdW": -2.13, "RPBE": -1.84, "range": "0.46 eV, 22% of their mean size (0.17 eV without RPBE)", "signs": "agree"}, "rates": {"about": "By transition-state theory, at kT/h over the highest in free energy of the top and the two sides, with no tunnelling, diffusion or count of equivalent paths. Where two fragments meet, a constant is per site, and is to be multiplied by both coverages. The adsorbate's atoms vibrate harmonically on a rigid slab, with imaginary modes and those under 50 cm⁻¹ raised to that, which understates the entropy of what is loosely bound.", "°C": [200, 300, 400], "forward": {"rev-vdW-DF2_zero_point_change_to_the_top_eV": 0.01, "rev-vdW-DF2_prefactor_over_the_top_at_300_°C_per_s": "3.2e+12", "log10_rate_constant_per_s": {"rev-vdW-DF2": [8.8, 9.5, 9.9], "r²SCAN+rVV10": [7.8, 8.7, 9.2], "optB88-vdW": [8.5, 9.2, 9.7], "RPBE": [7.8, 8.6, 9.2], "range": [1.0, 0.9, 0.7], "range_without_RPBE": [1.0, 0.8, 0.7]}}, "backward": {"rev-vdW-DF2_zero_point_change_to_the_top_eV": 0.0, "rev-vdW-DF2_prefactor_over_the_top_at_300_°C_per_s": "1.1e+13", "log10_rate_constant_per_s": {"rev-vdW-DF2": [-14.2, -9.4, -6.0], "r²SCAN+rVV10": [-16.0, -10.9, -7.3], "optB88-vdW": [-13.5, -8.8, -5.5], "RPBE": [-11.1, -6.9, -3.9], "range": [4.9, 4.0, 3.4], "range_without_RPBE": [2.5, 2.1, 1.8]}}, "from_the_gas": {"about": "Of an ideal gas that is trapped at every collision, and then either leaves or takes this step, on 15 sites a nm².", "collisions_per_site_and_s_at_10_Pa": [4900.0, 4500.0, 4100.0], "log10_chance_per_collision": {"rev-vdW-DF2": [-2.6, -2.8, -2.9], "r²SCAN+rVV10": [-3.5, -3.5, -3.5], "optB88-vdW": [-1.9, -2.2, -2.3], "RPBE": [-13.1, -11.4, -10.2], "range": [11.2, 9.2, 7.9], "range_without_RPBE": [1.6, 1.3, 1.2]}}}, "in_rev-vdW-DF2": {"apart": {"SiHBr3*": "H to 1 Mo", "Br*": "Br to 2 Mo", "SiHBr2*": "Si to 2 Mo; H to 1 Mo"}, "along_the_path": {"before": {"eV_against_the_top_on_the_structures_mesh": -0.22, "parting_Br1–Si2_Å": 2.22, "bonded": "no bond to the slab"}, "top": {"eV_against_the_top_on_the_structures_mesh": 0.0, "parting_Br1–Si2_Å": 2.42, "bonded": "Br to 1 Mo"}, "after": {"eV_against_the_top_on_the_structures_mesh": -1.63, "parting_Br1–Si2_Å": 3.89, "bonded": "Br to 2 Mo; Si to 1 Si"}}, "at_the_top": {"bonds_to_the_slab_Å": {"Br1–Mo(s)": [2.67]}, "own_bonds_Å": {"Br1–Si2": 2.42, "Si2–H3": 1.49, "Si2–Br4": 2.25, "Si2–Br5": 2.24}, "bader_charge_e": -0.22, "bader_charges_e": {"Br1": -0.52, "Si2": 2.16, "H3": -0.61, "Br4": -0.62, "Br5": -0.63}, "work_function_eV": {"clean": 4.92, "with_it": 4.76}, "d_band_centre_of_the_bonded_atoms_when_clean_eV": -0.32, "largest_move_of_a_slab_atom_Å": 0.13, "wavenumbers_cm-1": "74i 14 29 38 49 52 75 89 134 206 369 430 729 764 2158", "structure_Å": "Br1 0.00 0.00 1.66; Si2 1.80 0.70 3.12; H3 1.03 0.43 4.37; Br4 2.41 2.85 3.38; Br5 3.48 -0.77 3.23; Mo(s) 0.56 0.59 -0.88"}}, "notes": ["SiHBr3* is taken as it lands from the gas, with no full bond from its Si to the slab. A form with one may be much lower, and may be the one in which it lands on another face.", "In RPBE the reactant lies above the free molecule at this structure, so that method's rates here mean little."], "run_times": ["a search for a fragment's poses with the learned potential PET-MAD (59 atoms): 523 s on 16 vCPUs (Intel Xeon).", "a search for a step's saddles with the learned potential PET-MAD (59 atoms): 1,201 s on 16 vCPUs (AMD EPYC).", "rev-vdW-DF2 search for a saddle and its ends in our DFT code, with the learned potential PET-MAD choosing the steps (59 atoms): 275 s on 16 vCPUs (AMD EPYC).", "rev-vdW-DF2 relaxation of a slab in our DFT code (54 atoms): 20 s on 16 vCPUs (AMD EPYC).", "rev-vdW-DF2 single point on a slab in our DFT code, with a search for lower electronic states, 3 runs (54 to 59 atoms): 17 to 163 s each on 16 vCPUs (AMD EPYC, Intel Xeon).", "r²SCAN+rVV10 single point on a slab in our DFT code, with a search for lower electronic states, 2 runs (54 to 59 atoms): 51 to 223 s each on 16 vCPUs (AMD EPYC, Intel Xeon).", "optB88-vdW single point on a slab in our DFT code, with a search for lower electronic states, 2 runs (54 to 59 atoms): 26 to 41 s each on 16 vCPUs (AMD EPYC, Intel Xeon).", "RPBE single point on a slab in our DFT code, with a search for lower electronic states, 2 runs (54 to 59 atoms): 41 to 48 s each on 16 vCPUs (Intel Xeon).", "searches for saddles and their ends with a learned potential, and not DFT (59 atoms): 34 s on one shared H100.", "rev-vdW-DF2 force constants of an adsorbate by finite differences in our DFT code (59 atoms): 217 s on 16 vCPUs (AMD EPYC)."]}